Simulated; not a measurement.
{"formula": "Ba3SrNi", "space_group": "Pm-3m", "property": "Bader charges", "method": {"name": "r²SCAN, with Bader's analysis of the density", "program": "our DFT code", "known_error": "In our tests on over 100 crystals, our DFT code's and VASP's mean charges of an element differed by 0.01 e in the median, and by about 0.3 e at most, in perchlorates, where our DFT code's match a calculation with all the electrons."}, "notes": ["A Bader charge is not an oxidation state: in a salt it's usually smaller, and in an alloy it also counts how the atoms share the space.", "Our own script averages the atoms' charges, and gives any maximum of the density on a bond between two like atoms of a non-metal or metalloid to those atoms.", "Electrons between the atoms, as in an electride, count as an atom's unless the density has a maximum there."], "caution": "The crystal's structure or ground state is in some doubt; see the notes after the results.", "values": {"mean_charges_e": {"Ba": 0.76, "Sr": -0.71, "Ni": -1.56}, "mean_basin_volumes_Å3": {"Ba": 43.0, "Sr": 80.7, "Ni": 39.7}}, "structure": {"cell": {"a": 6.293}, "sites": [["Ba", "3c", 0, 0.5, 0.5], ["Sr", "1a", 0, 0, 0], ["Ni", "1b", 0.5, 0.5, 0.5]], "relaxed_in": "r²SCAN", "starting_structure": "a calculated one from the Alexandria database"}, "ground_state": {"method": "r²SCAN", "program": "our DFT code", "energy_above_hull_meV_per_atom": 83, "magnetic_order": "none"}, "notes_on_the_results": {"notes": ["The remaining notes are on the crystal's structure and ground state.", "Another structure of this formula, one from Alexandria in space group Cc, lies 38 meV per atom below the crystal."]}, "run_times": {"this_property": ["Our DFT code, r²SCAN single point with Bader charges (5 atoms, 500 k-points): 14 s on 4 vCPUs (Intel Xeon)."]}}